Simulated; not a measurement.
{"formula": "Sr4MnRuO8", "space_group": "P4/mmm", "property": "altermagnetism and spin splitting", "method": {"name": "r²SCAN+U (U = 1.7 eV on Mn)", "program": "dft", "known_error": "Its classing of a given order agreed with a second analysis for all 137 antiferromagnets in our tests, so it is as sure as the calculated order and structure."}, "notes": ["The remaining notes are on the crystal's structure and ground state.", "r²SCAN+U can choose the wrong magnetic order, or give one to a crystal that really has none."], "caution": "The crystal's structure or ground state is in some doubt; see the notes after the results.", "values": {"is_altermagnet": false, "largest_spin_moment_within_a_sphere_μB": 2.83}, "structure": {"cell": {"a": 3.861, "c": 12.551}, "sites": [["Sr", "2g", 0, 0, 0.3485], ["Sr", "2h", 0.5, 0.5, 0.1385], ["Mn", "1a", 0, 0, 0], ["Ru", "1d", 0.5, 0.5, 0.5], ["O", "2e", 0, 0.5, 0.5], ["O", "2f", 0, 0.5, 0], ["O", "2g", 0, 0, 0.156], ["O", "2h", 0.5, 0.5, 0.3388]], "relaxed_in": "r²SCAN+U (U = 1.7 eV on Mn)", "starting_structure": "a calculated one from the Materials Project"}, "ground_state": {"method": "r²SCAN+U", "program": "dft", "energy_above_hull_meV_per_atom": 11, "magnetic_order": "antiferromagnetic"}, "notes_on_the_results": {"notes": ["In the calculated order, spins are opposed in half of the Mn–Mn pairs at 3.86 Å and in half of the Ru–Ru pairs at 3.86 Å. The real crystal's pattern can be another.", "It isn't an altermagnet, since a translation takes one spin's atoms to the other's, which makes the two spins' bands the same at every k-point. None of the orders that were searched is one.", "The remaining notes are on the crystal's structure and ground state.", "The crystal lies 11 meV per atom above another structure of this formula, one from the Materials Project in space group Cmmm.", "In its magnetic order, a distortion strains the crystal by up to 0.8%, which is averaged out in the structure that is given.", "The crystal comes out as a metal with its U, which suits insulators: a U favours moments, and an order of charges or orbitals that would open a gap can be missed.", "The ground state leaves out spin–orbit coupling, which is strong on Ru, and can change or remove the moments, and with them the order and any gap."]}}